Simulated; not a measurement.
{"formula": "CdAu2F12", "space_group": "C2/c", "property": "electric field gradients and quadrupole couplings", "method": {"name": "r²SCAN", "program": "dft", "known_error": "These runs use's own PAW data, which differ from the ground state's."}, "notes": ["The gradients are for atoms at rest. Vzz is the tensor's principal value of largest size. A coupling is the size of eQVzz/h, for the isotope's tabulated quadrupole moment Q (Stone, IAEA, INDC(NDS)-0833, 2021). A site's number counts its element's sites in the structure's order.", "Spin–orbit coupling is left out, which can move the gradients at and beside Au. In our tests it moved some heavy elements' by next to nothing, and Bi's in Bi₂Se₃ by over half.", "The remaining notes are on the crystal's structure and ground state.", "In our tests on compounds of Rh, Ir, Pd, Pt or Au with oxygen or a halogen, the gap in r²SCAN was typically 30 to 50% narrower than HSE06's, which may itself be too wide."], "caution": "The crystal's structure or ground state is in some doubt; see the notes after the results.", "structure": {"cell": {"a": 11.291, "b": 8.792, "c": 10.025, "beta": 118.31}, "sites": [["Cd", "4e", 0, 0.1835, 0.25], ["Au", "8f", 0.2509, 0.4988, 0.8679], ["F", "8f", 0.1359, 0.3497, 0.2232], ["F", "8f", 0.1335, 0.0088, 0.2265], ["F", "8f", 0.1354, 0.146, 0.9907], ["F", "8f", 0.1376, 0.4873, 0.4578], ["F", "8f", 0.1372, 0.1601, 0.4984], ["F", "8f", 0.1417, 0.3449, 0.7372]], "relaxed_in": "r²SCAN", "starting_structure": "a measured one from the Crystallography Open Database"}, "values": {"sites": {"Cd": {"Vzz_1e21_V_per_m2": -3.39, "asymmetry": 0.22}, "Au": {"Vzz_1e21_V_per_m2": -2.59, "asymmetry": 0.48, "Vzz_axis": "at 48° to its shortest bond (to F)", "isotope": "197Au", "quadrupole_coupling_size_MHz": 34.2, "highest_NQR_line_MHz": 17.8}, "F1": {"Vzz_1e21_V_per_m2": 24.4, "asymmetry": 0.24}, "F2": {"Vzz_1e21_V_per_m2": 25.2, "asymmetry": 0.17}, "F3": {"Vzz_1e21_V_per_m2": 34.1, "asymmetry": 0.01}, "F4": {"Vzz_1e21_V_per_m2": 33.8, "asymmetry": 0.04}, "F5": {"Vzz_1e21_V_per_m2": 24.5, "asymmetry": 0.17}, "F6": {"Vzz_1e21_V_per_m2": 35.5, "asymmetry": 0.01}}}, "ground_state": {"method": "r²SCAN", "program": "dft", "energy_above_hull_meV_per_atom": 0, "magnetic_order": "none"}, "notes_on_the_results": {"notes": ["By Löwdin's projections in the DFT code, Au's d orbitals hold 8.22 electrons, and dxy + dx²−y² − (dxz + dyz)/2 − dz² is −0.04, with z along the axis of Vzz. These counts move charge from anions to cations, so they compare only between sites with like neighbours, and to about 0.03 electron. A positive imbalance makes Vzz more positive, but uneven p orbitals, which aren't counted, often outweigh it.", "The gradient at Au is less sure than the known error says. Those of linear gold(I) were 11 to 38% too small, and those of square-planar gold(III) up to 1.9 mm/s off, most of all where the measured one is near zero.", "The remaining notes are on the crystal's structure and ground state.", "Started from a learned potential's guess instead, DFT relaxes the crystal into another form, with space group C2/c and 14.19 Å³ per atom, which is 4 meV per atom lower."]}, "run_times": {"this_property": ["r²SCAN single point with electric field gradients (30 atoms, 100 k-points): 30 s on 4 vCPUs (AMD EPYC).", "r²SCAN single point (30 atoms, 100 k-points): 30 s on 16 vCPUs (AMD EPYC).", "Together these used 10 vCPU-minutes."]}}